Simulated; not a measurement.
{"formula": "Ca2RhGa", "space_group": "P2_1/m", "property": "optical response and colour of a metal", "method": {"name": "r²SCAN", "program": "dft", "known_error": "In our tests on 21 metals, its reflectance near 633 nm missed the measured one by 4 percentage points in the median, but by 19 to 28 in copper, TiN and AuAl₂, and in an earlier test by 38 in VN."}, "notes": ["The spectrum is that of independent particles, without local fields or spin–orbit coupling. The free electrons' damping isn't calculated, but taken as 0.1 eV. The transitions between bands are smeared by 0.1 eV, and their lifetimes, which would smooth peaks and dips, are left out.", "A reflectance is a flat surface's at normal incidence, and the colour is that of its mirror reflection in daylight. They and ε are means over polarisations. The film is free-standing and has that mean ε, and the sunlight is AM1.5G. The sphere is far smaller than the wavelength, and a value for a range is a mean over photon energy. The dip is the lowest clear local minimum from 390 to 750 nm, and its place is only rough.", "The lowest plasmon is taken as the first energy at which ε₁ rises through zero with an ε₂ under 2, or under 5 if that zero is sharp. The strongest peak of energy loss can lie far higher."], "values": {"unscreened_plasma_energy_of_free_electrons_eV": 3.55, "least_unscreened_plasma_energy_over_polarisations_eV": 2.04, "polarisation_of_plasmon_and_onset": "in the direction in which the crystal conducts best", "lowest_plasmon_eV": 7.66, "interband_onset_eV": null, "reflectance_percent": {"450 nm": 51, "550 nm": 51, "633 nm": 50, "650 nm": 52}, "permittivity_at_633_nm": {"ε1": -2.2, "ε2": 12}, "dip_in_reflectance": {"wavelength_nm": 580, "reflectance_percent": 49}, "interband_ε2": {"0.5 eV": 45, "0.75 eV": 33, "1 eV": 30, "1.25 eV": 24, "1.5 eV": 15, "2 eV": 12, "3 eV": 7.8, "5 eV": 2.7}, "plasmonic_quality_−ε1/ε2_at_633_nm": 0.18, "colour_CIELAB": {"L*": 77, "a*": -3, "b*": 0, "C*": 3}, "sunlight_absorbed_by_an_opaque_piece_percent": 43, "daylight_through_a_10_nm_film_percent": 33, "width_of_hyperbolic_range_eV": 0.0, "absorption_of_a_small_sphere_in_water_um2_per_um3": {"400 to 700 nm": 22, "700 to 1350 nm": 7.1}, "mean_interband_ε2_from_800_to_2500_nm": 29}, "structure": {"cell": {"a": 5.868, "b": 4.176, "c": 8.408, "beta": 107.7}, "sites": [["Ca", "2e", 0.2024, 0.25, 0.4259], ["Ca", "2e", 0.7275, 0.25, 0.9312], ["Rh", "2e", 0.1671, 0.25, 0.7777], ["Ga", "2e", 0.6572, 0.25, 0.2779]], "relaxed_in": "r²SCAN", "starting_structure": "a calculated one from the Alexandria database"}, "ground_state": {"method": "r²SCAN", "program": "dft", "energy_above_hull_meV_per_atom": 39, "magnetic_order": "none"}, "notes_on_the_results": {"notes": ["The free electrons' plasma energy is 3.55 eV (4.6 along b, 3.5 at 42° from c and 2.0 at 24° from a). The plasmon is given for light polarised in the direction in which the crystal conducts best. With the transitions between bands, the lowest plasmon lies at 7.66 eV, where that polarisation's ε₁ rises through zero and ε₂, with the free electrons' part, is 1.8.", "Up to 8 eV, the mean ε₂ of the transitions between bands has a local peak of 3.3 at 6.9 eV. For light polarised in the direction in which the crystal conducts best, the ε₂ of the transitions between bands is already over 1 at 0.3 eV, the lowest energy that is looked at, so no onset is given. A clear window, in which it stays under 1 just above the plasmon, is looked for only where the plasmon lies under 5 eV.", "At 633 nm, by axis, ε is −8.5 + 11i along b, −0.75 + 14i at 17° from a and 2.8 + 10i at 34° from c. Depending on the polarisation, the reflectance runs from 38 to 64%, a contrast of 26 points.", "Between 0.5 and 5 eV, a small sphere of it in water absorbs with its most prominent peak at 4.40 eV, where its cross-section for each volume is 130 μm² per μm³ and ε is −2.8 + 2.3i for the polarisation that absorbs most. The sphere's plasmon needs ε₁ near −3.5 and a small ε₂.", "From 5.68 eV to 7.39 eV, ε₁ is negative for one polarisation and positive for another, and that is the widest of several such stretches. But to count as hyperbolic it has to be larger in size than ε₂ in both, and no such range is 0.05 eV wide. Within that stretch it comes nearest at 6.13 eV, where ε is −1.0 + 2.8i at 25° from a and 0.81 + 2.2i at 42° from c."]}, "run_times": {"this_property": ["r²SCAN single point with independent-particle optics (8 atoms, 320 k-points, 137 bands, k·p interpolation between the k-points): 3.2 min on 4 vCPUs (AMD EPYC)."]}}